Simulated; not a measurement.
{"formula": "Mg14CoGa", "space_group": "Amm2", "property": "orbital make-up of the electronic states", "method": {"name": "r²SCAN, with Löwdin's projections of the states", "program": "our DFT code", "known_error": "In our tests on 61 crystals, our DFT code and VASP agreed within 0.05 eV on a centre and 1 point on a share nine times in ten, but another choice of orbitals often changes a share by 10 to 60% of itself, and typically moves a centre by 0.1 eV, or by 0.3 for an early metal's d and 0.7 for a metal's p."}, "notes": ["Our DFT code projects the states on free atoms' orbitals, made orthogonal by Löwdin's method, and our own script averages over energy, so counts and shares are approximate.", "A shell's centre is the mean energy of the middle 80% of its filled states, over all its element's atoms, and its marks are the means around their 10% and 90% points. Its count includes its share of the bonds, so a formally empty shell has one too.", "Energies are from the Fermi level, and states are counted down to −12 eV, or −17 for Ga 4s and Ga 4p. A shell may have gaps between its marks, so its centre is a mean and needn't be a level. Weight in a distant band can pull a mark far out, and the centre too.", "Densities of states are of both spins, and are converged to about 5%, except beside narrow peaks and in dips. Those at the Fermi level are averaged over about 0.1 eV, so beside a steep edge they take in its tail.", "The remaining notes are on the crystal's structure and ground state.", "r²SCAN puts the magnetic metals Cr, Fe and Co too low in energy beside many of their compounds, so one that has been made can seem unstable, most of all where that element is among its competing phases.", "r²SCAN can give a metal moments that are too large, or that the real one lacks, and can choose the wrong order."], "caution": "Some of these results are doubtful; see the notes after them.", "values": {"filled_shells": {"Co 3d": {"electrons_per_atom": 7.9, "centre_eV": -2.1, "lower_mark_eV": -3.4, "upper_mark_eV": -0.8}, "Ga 4s": {"electrons_per_atom": 1.7, "centre_eV": -6.16, "lower_mark_eV": -7.9, "upper_mark_eV": -2.1}, "Ga 4p": {"electrons_per_atom": 3.6, "centre_eV": -2.62, "lower_mark_eV": -5.2, "upper_mark_eV": -0.6}}, "states_at_the_fermi_level_per_eV_per_atom": 0.36, "mean_states_per_eV_per_atom_in_ranges_from_the_fermi_level": {"−1.5 to 0 eV": 0.46, "−0.3 to 0 eV": 0.37, "0 to 0.3 eV": 0.33, "0 to 1.5 eV": 0.43}, "shares_at_the_fermi_level_percent": {"Co 3d": 9, "Ga 4p": 7, "Ga 4s": 1, "the rest": 82}, "states_at_the_fermi_level_per_eV_per_atom_of_its_element": {"Co 3d": 0.51, "Ga 4s": 0.082, "Ga 4p": 0.42}}, "structure": {"cell": {"a": 9.909, "b": 6.307, "c": 10.736}, "sites": [["Mg", "2a", 0, 0, 0], ["Mg", "2a", 0, 0, 0.4997], ["Mg", "4c", 0.2504, 0, 0.6697], ["Mg", "4c", 0.2558, 0, 0.1675], ["Mg", "4d", 0, 0.2489, 0.2539], ["Mg", "4e", 0.5, 0.2488, 0.2376], ["Mg", "8f", 0.2732, 0.245, 0.9245], ["Co", "2b", 0.5, 0, 0.0083], ["Ga", "2b", 0.5, 0, 0.5029]], "relaxed_in": "r²SCAN", "starting_structure": "a calculated one from the Alexandria database"}, "ground_state": {"method": "r²SCAN", "program": "our DFT code", "energy_above_hull_meV_per_atom": 83, "magnetic_order": "antiferromagnetic", "kind_of_order_is_decided_in_this_method": false}, "notes_on_the_results": {"notes": ["Within 1.5 eV of the Fermi level the density of states, per eV and atom and averaged over about 0.1 eV, is highest (0.59) at −1.10 eV. Within 1.5 eV of the Fermi level it is lowest (0.32) at +0.15 eV.", "The rest of the states lies in shells that aren't named, such as most elements' outer s, or in no orbital, as between the atoms. At the Fermi level it is so large that the named shells are a poor description. Most metals' empty p shells aren't projected on, so their neighbours' counts and shares take in part of that weight.", "The remaining notes are on the crystal's structure and ground state.", "The magnetic order is undecided, since the lowest states are too close to rank with confidence."]}, "run_times": {"this_property": ["Our DFT code, r²SCAN single point with density of states (32 atoms, 96 k-points, 462-point k-mesh for the density of states, spin-polarised): 4.5 min on 16 vCPUs (AMD EPYC)."]}}